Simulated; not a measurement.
{"formula": "Sr3AcSb2N", "space_group": "Immm", "property": "Mössbauer parameters", "of": {"nucleus": "121Sb"}, "method": {"name": "r²SCAN+rVV10", "program": "dft", "known_error": "In our tests its isomer shifts missed 16 measured ones by 0.5 mm/s on average, and its quadrupole couplings missed 83 measured ones of various elements, three of them Sb's, by 10% in the median."}, "notes": ["The parameters are for atoms at rest. Velocities are for the γ ray of 37.13 keV. The coupling is eQVzz, for the ground level's tabulated quadrupole moment Q of −543 mb (Stone, IAEA, INDC(NDS)-0833, 2021).", "The isomer shift is against InSb, from the density at the nucleus by a straight line that is fitted to the measured shifts of 16 sites. In our tests that line put InSb itself at +0.47 mm/s, and not at zero. How well it ranks similar crystals hasn't been tested.", "Spin–orbit coupling is left out, which can move the gradients at and beside Sb. In our tests it moved some heavy elements' by next to nothing, and Bi's in Bi₂Se₃ by over half.", "The remaining notes are on the crystal's structure and ground state.", "Without spin–orbit coupling, a narrow gap in r²SCAN+rVV10 of a compound of Sb, Te, Hg or Tl can be too wide as well as too narrow."], "values": {"sites": {"Sb": {"isomer_shift_mm_per_s": 1.5, "quadrupole_coupling_mm_per_s": 2.49, "Vzz_1e21_V_per_m2": -5.68, "asymmetry": 0.22, "Vzz_axis": "along c (towards a neighbouring Sr)"}}}, "structure": {"cell": {"a": 5.106, "b": 5.108, "c": 17.133}, "sites": [["Sr", "2a", 0, 0, 0], ["Sr", "4j", 0.5, 0, 0.3334], ["Ac", "2c", 0.5, 0.5, 0], ["Sb", "4j", 0.5, 0, 0.1385], ["N", "2d", 0.5, 0, 0.5]], "relaxed_in": "r²SCAN+rVV10", "starting_structure": "a calculated one from the Alexandria database"}, "ground_state": {"method": "r²SCAN+rVV10", "program": "dft", "energy_above_hull_meV_per_atom": 0, "magnetic_order": "none"}, "notes_on_the_results": {"notes": ["By Löwdin's projections, Sb's valence shell holds 1.46 s and 3.96 p electrons, of which the p orbital along the axis of Vzz holds 1.34 electrons, and the two across it 1.31 each on average. These counts move charge from anions to cations, so they compare only between sites with like neighbours, and to about 0.03 electron. In our tests an imbalance of under 0.2 electron followed the gradient poorly. In a few test crystals an s electron was worth about −19 mm/s of shift, and a p electron +1."]}, "run_times": {"this_property": ["r²SCAN+rVV10 single point with electric field gradients (7 atoms, 200 k-points): 18 s on 4 vCPUs (AMD EPYC).", "r²SCAN+rVV10 single point (7 atoms, 200 k-points): 22 s on 4 vCPUs (AMD EPYC).", "Together these used 2.7 vCPU-minutes."]}}